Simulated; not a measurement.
{"formula": "C4H6CuN3", "space_group": "I-42d", "property": "relaxed structure and formation energy", "method": {"name": "r²SCAN+rVV10", "program": "dft", "known_error": "On molecular and organic crystals with hydrogen in our tests, none with a Hubbard U, it put 14 formation energies 0.1 eV per atom below their measured enthalpies, and made volumes 5% too small, on average. Its competing phases and elements may have used one too. Put on one zero, their energies agreed within 0.13 meV per atom in nine of ten, but about one magnetic run in fifty ended in another state."}, "notes": ["The hull is built from a list of measured and predicted phases of these elements, in the same method. Most of those were relaxed by a learned potential and then loosely by DFT, which in a few left the potential's cell as it was.", "In our tests the cohesive energies of 22 transition metals missed by 0.4 eV per atom on average, and a compound carries its elements' errors in proportion.", "The formation energy leaves out zero-point energy, which matters with so much hydrogen.", "An organic compound can lie far above the hull and still keep, since its bonds change only over high barriers.", "The groups are judged by their atoms' distances, and leave out bonds to metals.", "A label such as C1 counts that element's sites, in the structure's order.", "The formation energy is relative to fcc Cu, graphite, N₂ molecules and H₂ molecules.", "Another structure of this formula may hold other molecules, as an isomer does, and then isn't a form of the same compound.", "The gap in r²SCAN+rVV10 is typically 20 to 30% too narrow, by our tests."], "caution": "Some of these results are doubtful; see the notes after them.", "values": {"formation_energy_eV_per_atom": -0.069, "energy_above_hull_meV_per_atom": 149, "cohesive_energy_eV_per_atom": 4.6, "band_gap_eV": 2.36, "gap_is_direct": false, "least_direct_gap_eV": 2.58, "density_g_per_cm3": 2.17, "volume_Å3_per_atom": 8.72, "magnetic_order": "none", "covalent_groups_of_non_metals_per_formula_unit": {"C4H6N3": 1}, "dimensions_of_bonding": 3, "is_polar": false, "nearest_neighbours_Å": {"C–H": 1.09, "C–N": 1.33, "Cu–N": 1.91}, "neighbours": {"Cu": "3 N (2 at 1.91 and 1 at 2.08 Å) [distorted CuN₃ trigonal plane]", "C1": "3 H at 1.09 Å and 1 C at 1.48 Å", "C2": "2 N at 1.33 and 1.35 Å and 1 C at 1.48 Å", "N1": "2 C at 1.35 Å (104° apart) and 1 Cu at 2.08 Å", "N2": "1 C at 1.33 Å, 1 N at 1.38 Å (C–N–N 106°) and 1 Cu at 1.91 Å", "H1, H2 and H3": "1 C at 1.09 Å"}, "shortest_distances_of_other_pairs_Å": {"Cu–Cu": 3.27}, "lowest_mixture_of_other_formulas": [{"formula": "NH3", "space_group": "P2_13", "share_of_atoms": 0.429, "formation_energy_eV_per_atom": -0.365, "structure_is_from": "the Materials Project"}, {"formula": "C3H6N6", "space_group": "P2_1/c", "share_of_atoms": 0.268, "formation_energy_eV_per_atom": -0.23}, {"formula": "C", "share_of_atoms": 0.232}, {"formula": "Cu", "share_of_atoms": 0.071}], "energy_above_that_mixture_meV_per_atom": 149}, "measured": ["Measured at an unlisted temperature: a = 14.025 Å and c = 5.288 Å (Zhang et al., Dalton Transactions, 2005; COD 7000140). The relaxed volume is 6.1% smaller. In the measured cell, the relaxed fractional coordinates put every atom but H within 0.19 Å of its measured place, and every H within 0.41 Å. A measured place of H is often rough, above all where it was found with X-rays, which hardly see H and put it too near the atom that it is bonded to.", "Measured: volume 9.29 Å³/atom (293 K, diffraction)."], "structure": {"cell": {"a": 13.656, "c": 5.236}, "sites": [["Cu", "8d", 0.178, 0.25, 0.125], ["C", "16e", 0.0032, 0.6396, 0.5004], ["C", "16e", 0.0353, 0.7033, 0.2876], ["N", "8d", 0.0258, 0.25, 0.125], ["N", "16e", 0.1288, 0.7201, 0.231], ["H", "16e", 0.0249, 0.0699, 0.8209], ["H", "16e", 0.0566, 0.1733, 0.6428], ["H", "16e", 0.0642, 0.6253, 0.629]], "relaxed_in": "r²SCAN+rVV10", "before_relaxation": {"source": "a measured one from the Crystallography Open Database", "space_group": "I-42d", "cell": {"a": 14.025, "c": 5.288}, "sites": [["Cu", "8d", 0.1649, 0.25, 0.125], ["C", "16e", 0.0133, 0.6382, 0.4904], ["C", "16e", 0.0432, 0.7023, 0.2801], ["N", "8d", 0.0171, 0.25, 0.125], ["N", "16e", 0.134, 0.7191, 0.2273], ["H", "16e", 0.0204, 0.0845, 0.8275], ["H", "16e", 0.0276, 0.1725, 0.6459], ["H", "16e", 0.0687, 0.6164, 0.5801]]}}, "notes_on_the_results": {"notes": ["DFT reaches this structure both by itself and after a learned potential has taken the relaxation's first steps. No distortion of lower symmetry was looked for, except any that an order of spins or orbitals brings, so the crystal may be unstable against one.", "Its volume ends 6% smaller than in the measured structure from which it began.", "Another structure of this formula, in space group P4_2/n, lies 4 meV per atom above the crystal, which counts as a tie, and its volume is about 5% larger.", "The relaxed crystal is itself among the listed phases, and the Materials Project or the COD lists a sample in its space group.", "No moments survive from a start with parallel spins.", "The band gap is indirect, from Γ to a point near k = (1, 0, 0.42). The least direct gap lies at a point near k = (1, 0, 0.29). Here k is in the reciprocal axes of the conventional cell."]}, "run_times": {"relaxation_and_ground_state": ["The learned potential PET-MAD, first guess at the structure, which DFT may not use (56 atoms): 15 s on 4 vCPUs (Intel Xeon).", "r²SCAN+rVV10 single point, 3 runs (56 atoms): from 18 s (81 k-points) to 20 s (24 k-points, spin-polarised) on 16 vCPUs (AMD EPYC), summing to 57 s.", "r²SCAN+rVV10 relaxation, 2 runs (56 atoms, 9 steps): 20 s (12 k-points) and 36 s (24 k-points) on 16 vCPUs (AMD EPYC).", "r²SCAN+rVV10 single point with band energies, 3 runs (56 atoms, 24 k-points): from 16 s (bands at 15 k-points) to 28 s (bands at 44 k-points) on 16 vCPUs (AMD EPYC), summing to 66 s.", "Together these used 49 vCPU-minutes."]}}